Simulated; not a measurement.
{"title": "Ru dissolved in RhAl", "series": ["Guests in RhAl, on the Al site", "Guests in RhAl, on the Rh site", "Ru in intermetallic compounds, on a host atom's site"], "method": "Plane-wave PAW DFT in our DFT code, in a neutral periodic cell of the ideal crystal, of fixed size, at 0 K, with no zero-point energy or spin–orbit coupling. The learned potential PET-OMat-S 1.0 proposed starting structures, and gives none of the values. r²SCAN relaxed them with quicker settings: a 2×2×2 k-mesh, a smearing of 0.2 eV, coarser grids, larger cores for a host's late metals, and plane waves that fade out around 390 eV. r²SCAN's energies are single points at those structures, on a 8×8×8 mesh (interpolated from a coarser one) with that cutoff at 450 eV and a search for lower electronic and magnetic states, and are extrapolated from a smearing of 0.1 eV to none. PBEsol, RPBE and optB86b-vdW gave single points on the coarse mesh, with spin only where r²SCAN has moments and with those structures stretched to each one's own lattice, and take r²SCAN's correction for the mesh.", "definitions": "A solution energy is that of putting one guest atom in the crystal, and is positive where that costs energy. The guest comes from hexagonal close-packed Ru. A removed host atom goes to a reservoir at either of two limits. Each is where the host meets that pure element (face-centred cubic Rh; face-centred cubic Al) or, if that comes first, where the other element's vacancies cost nothing. Each method has its own limits, which are named as in r²SCAN. These are outer bounds, which ignore antisites, the host's other compounds and any that the guest would form. A relaxation volume is by how much the defect would swell a free crystal, from the cell's pressure. The strain energy is roughly what that swelling would take off the solution energy, and hasn't been taken off. A route's highest saddle includes the making of any vacancy, and so is its activation energy in equilibrium, along its easiest direction. Routes and sites that aren't listed aren't compared, and may be lower.", "known_errors": "These solution energies haven't been checked against measurements. In compounds, activation energies were on average 51% off the measured ones, and 9 of 10 were too high. That misses our mark for the values. In tests, a final mesh 1.6 times as dense moved 9 solution energies by 0.03 eV on average (0.9% of their size, and 0.06 eV at most). Cells of twice the size moved 15 solution energies by 0.05 eV on average (1.4% of their size, and 0.19 eV at most). VASP in our DFT code's place moved 9 solution energies by 0.01 eV on average (0.3% of their size, and 0.03 eV at most).", "doubts": ["Some of these results are doubtful; see the notes after them."], "host": {"name": "RhAl", "structure": "CsCl type", "space_group": "Pm-3m (221)", "r²SCAN lattice constants, Å": [2.979, 2.979, 2.979], "r²SCAN bulk modulus, GPa": 213, "supercell": "108 sites, at least 12.64 Å from their images", "formation energy, eV per atom": {"r²SCAN": -1.16, "PBEsol": -1.09, "RPBE": -1.06, "optB86b-vdW": -1.07}, "r²SCAN mean Bader charges, e": {"Rh": -2.15, "Al": 2.15}, "r²SCAN chemical potentials, in eV from the pure elements'": {"Rh-rich (where Al vacancies cost nothing)": {"Rh": -0.2, "Al": -2.13}, "Al-rich (where Rh vacancies cost nothing)": {"Rh": -1.98, "Al": -0.34}}}, "sites": {"on the Rh site": {"solution energy, eV": {"against pure Rh": {"r²SCAN": 0.3, "PBEsol": 0.38, "RPBE": 0.34, "optB86b-vdW": 0.34}, "Rh-rich (where Al vacancies cost nothing)": {"r²SCAN": 0.1, "PBEsol": 0.38, "RPBE": 0.1, "optB86b-vdW": 0.22}, "Al-rich (where Rh vacancies cost nothing)": {"r²SCAN": -1.68, "PBEsol": -1.56, "RPBE": -1.48, "optB86b-vdW": -1.51}}, "agreement": "r²SCAN, PBEsol, RPBE and optB86b-vdW put its value against pure Rh from 0.30 to 0.38 eV, a spread of 27% of r²SCAN's value.", "in r²SCAN": {"guest's nearest atoms' distances, Å": {"Al": [2.56, 2.56, 2.56, 2.56, 2.56, 2.56, 2.56, 2.56], "Rh": [2.99, 3.0, 3.0, 3.0, 3.0, 3.0]}, "guest's Bader charge, e": -2.42, "guest's Bader volume, Å³": 22.7, "guest's moment, μB": 0.0, "relaxation volume, Å³": -0.5, "those distances in the perfect crystal, Å": {"Al": [2.58, 2.58, 2.58, 2.58, 2.58, 2.58, 2.58, 2.58], "Rh": [2.98, 2.98, 2.98, 2.98, 2.98, 2.98]}, "guest's distance from the site, Å": 0.0, "largest move of a host atom, Å": 0.02, "strain energy of the fixed cell, eV": 0.0, "atoms around the guest (x y z from it, Å)": "Al -1.48 -1.48 -1.48; Al -1.48 -1.48 1.48; Al -1.48 1.48 -1.48; Al 1.48 -1.48 -1.48; Al -1.48 1.48 1.48; Al 1.48 -1.48 1.48; Al 1.48 1.48 1.48; Al 1.48 1.48 -1.48; Rh 0.00 -2.99 0.00; Rh -3.00 0.00 0.00; Rh 0.00 0.00 -3.00; Rh 0.00 3.00 0.00; Rh 0.00 0.00 3.00; Rh 3.00 0.00 0.00"}}, "on the Al site": {"solution energy, eV": {"against pure Al": {"r²SCAN": 3.68, "PBEsol": 3.79, "RPBE": 3.5, "optB86b-vdW": 3.65}, "Rh-rich (where Al vacancies cost nothing)": {"r²SCAN": 1.55, "PBEsol": 1.62, "RPBE": 1.61, "optB86b-vdW": 1.63}, "Al-rich (where Rh vacancies cost nothing)": {"r²SCAN": 3.34, "PBEsol": 3.55, "RPBE": 3.2, "optB86b-vdW": 3.36}}, "agreement": "r²SCAN, PBEsol, RPBE and optB86b-vdW put its value against pure Al from 3.50 to 3.79 eV, a spread of 8% of r²SCAN's value.", "in r²SCAN": {"guest's nearest atoms' distances, Å": {"Rh": [2.63, 2.63, 2.63, 2.63, 2.63, 2.63, 2.63, 2.63], "Al": [2.96, 2.96, 2.97, 2.97, 2.97, 2.97]}, "guest's Bader charge, e": 0.1, "guest's Bader volume, Å³": 14.2, "guest's moment, μB": 1.95, "relaxation volume, Å³": 4.7, "guest's moment in the other methods, μB": {"PBEsol": 0.65, "RPBE": 1.13, "optB86b-vdW": 0.65}, "those distances in the perfect crystal, Å": {"Rh": [2.58, 2.58, 2.58, 2.58, 2.58, 2.58, 2.58, 2.58], "Al": [2.98, 2.98, 2.98, 2.98, 2.98, 2.98]}, "guest's distance from the site, Å": 0.0, "largest move of a host atom, Å": 0.05, "strain energy of the fixed cell, eV": 0.01, "atoms around the guest (x y z from it, Å)": "Rh -1.52 -1.52 -1.52; Rh -1.52 -1.52 1.52; Rh -1.52 1.52 1.52; Rh -1.52 1.52 -1.52; Rh 1.52 -1.52 -1.52; Rh 1.52 1.52 -1.52; Rh 1.52 -1.52 1.52; Rh 1.52 1.52 1.52; Al 0.00 0.00 2.96; Al 0.00 0.00 -2.96; Al 0.00 -2.97 0.00; Al -2.97 0.00 0.00; Al 2.97 0.00 0.00; Al 0.00 2.97 0.00"}}}, "compared": {"Rh-rich (where Al vacancies cost nothing)": {"lowest of these sites": {"r²SCAN": "Rh site", "PBEsol": "Rh site", "RPBE": "Rh site", "optB86b-vdW": "Rh site"}, "each route's highest saddle over the guest on its lowest site, eV": {"by Rh vacancies": {"r²SCAN": 6.03, "PBEsol": 6.04, "RPBE": 5.33, "optB86b-vdW": 5.66}, "by Al vacancies": {"r²SCAN": 3.49, "PBEsol": 3.34, "RPBE": 3.37, "optB86b-vdW": 3.33}}, "lowest of these routes": {"r²SCAN": "by Al vacancies", "PBEsol": "by Al vacancies", "RPBE": "by Al vacancies", "optB86b-vdW": "by Al vacancies"}}, "Al-rich (where Rh vacancies cost nothing)": {"lowest of these sites": {"r²SCAN": "Rh site", "PBEsol": "Rh site", "RPBE": "Rh site", "optB86b-vdW": "Rh site"}, "each route's highest saddle over the guest on its lowest site, eV": {"by Rh vacancies": {"r²SCAN": 4.25, "PBEsol": 4.11, "RPBE": 3.75, "optB86b-vdW": 3.93}, "by Al vacancies": {"r²SCAN": 8.84, "PBEsol": 9.14, "RPBE": 8.13, "optB86b-vdW": 8.52}}, "lowest of these routes": {"r²SCAN": "by Rh vacancies", "PBEsol": "by Rh vacancies", "RPBE": "by Rh vacancies", "optB86b-vdW": "by Rh vacancies"}}}, "notes_on_the_results": {"doubts": ["The route by Al vacancies has doubts, which its own record lists."]}, "run_times": ["r²SCAN relaxation of the perfect supercell, in our DFT code (108 atoms): 87 s on 16 vCPUs (AMD EPYC).", "r²SCAN single points at the full cutoff, on the fine mesh with a search for lower electronic states, and on the coarse mesh, in our DFT code, 3 runs (108 atoms): 33 to 52 s each on one H100.", "single points in PBEsol, RPBE, optB86b-vdW, in our DFT code, 3 runs (108 atoms): 11 to 28 s each on one H100.", "relaxations of a reference crystal or molecule in each functional, in our DFT code, 8 runs (1 to 2 atoms): 5 to 16 s each on 8 vCPUs (AMD EPYC).", "a search for single sites' forms with the learned potential PET-OMat-S 1.0, which only proposes structures, 2 runs (108 atoms): 56 to 69 s each on 4 vCPUs (AMD EPYC).", "r²SCAN relaxations of one site, in our DFT code, 2 runs (108 atoms): 103 to 175 s each on 8 vCPUs (AMD EPYC 9755)."]}